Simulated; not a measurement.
{"material": "amorphous SiO₂/largely crystalline HfO₂ with an oxide layer of 75% Ca and 25% Mg", "family": "dipole layers between amorphous silica and largely crystalline hafnia", "design": {"dopant": "Ca", "codopant": "Mg", "share": 25}, "added_cations_1e14_per_cm2": {"Ca": 5.44, "Mg": 1.81}, "method": "Learned potentials made this structure. NEP89 quenched the two films, and PET-MAD relaxed them, and then, with every mass set to 25 u, melted the middle of the stack at 5000 K, held it at 3200 K for 4.5 ps, cooled it to 1400 K in 9 ps and then to 100 K, and relaxed it. r²SCAN at 500 eV (PAW, Γ point, dipole correction) then relaxed it for up to 12 steps, towards 0.12 eV/Å. Atoms tagged 0 stayed where the potentials put them, and those tagged 2 moved as one body. The undoped stacks' and crystalline oxides' values were calculated beforehand in the DFT code, with the same PAW files. A threshold shift is the vacuum step of a blank, which is the same stack with a layer of HfO₂, less this stack's.", "check_against_measurements": "This method missed its check: for six elements, differences between mean shifts were 0.32 V off, where 0.25 was allowed and predicting no change gives 0.44. That supports a large change's direction, and not its size. The other quantities are unchecked. No measured shift was compared for Ca.", "limits": "There is no silicon channel, gate metal or fixed charge, and the layer was put at the interface by hand. The potentials have no explicit long-range electrostatics. PET-MAD's energies favour large dipoles more than r²SCAN's do, so it probably exaggerates differences between layers. The slab's free faces can set its gap. The melt's height is fixed by an assumed volume for each oxide, which the added thickness mostly repeats.", "note": "This is one small glass. Its step scatters from glass to glass by 0.6 to 1.2 V, depending on the layer, so only the mean of many is a prediction. A state's shares are as the DFT code divides it among the atoms, and another division would give other shares.", "zero_of_the_shifts": "The blank only adds HfO₂ to HfO₂, which should shift nothing, yet its vacuum step lies 0.26 ± 0.05 V from that of the stack with no layer, for an unknown cause. So the zero of these shifts is unsure by about that much, and those from the blank were mostly more negative than the measured ones.", "threshold_shift_of_all_cells_V": {"mean": -0.756, "standard_error": 0.079, "cells": 127, "mean_from_the_stack_with_no_layer": -0.495}, "r2SCAN": {"vacuum_step_hafnia_less_silica_eV": -1.297, "slab_gap_eV": 3.897, "highest_filled_state_shares": {"O": 0.95, "Si": 0.01, "Hf": 0.03, "Ca": 0.01, "Mg": 0.01}, "lowest_empty_state_shares": {"O": 0.4, "Si": 0.0, "Hf": 0.6, "Ca": 0.0, "Mg": 0.0}, "threshold_shift_V": -0.544, "largest_force_left_eV_per_angstrom": 0.112, "dopants": {"Ca": {"effective_coordination_number": 5.18, "oxygen_bond_angstrom": 2.363, "share_of_its_oxygens_on_Si": 0.74, "share_of_its_oxygens_on_Hf": 0.44}, "Mg": {"effective_coordination_number": 3.53, "oxygen_bond_angstrom": 1.936, "share_of_its_oxygens_on_Si": 0.71, "share_of_its_oxygens_on_Hf": 0.29}}, "Si_O_Si_bridges": 39, "oxygens_on_one_Si": 18, "O_O_bonds": 0}, "structure_from_the_learned_potentials": {"cell_angstrom": [10.5, 10.5, 29.0], "elements": "O Si O Si O O Si Si O Si O Si O O O O Si O O O O Si Si O O O Si O O O O O Si O O O O Si O O O O Si O O Si Si Si O O O Si O O Si O O O O O O Si Si O O O O O Si Si Si Si O Hf O O Hf O O O Hf Hf O O O Hf O Hf O Hf O O Hf O O O O Hf O O O O O Hf Hf O O Hf Hf O O Hf Hf O Hf O O Hf O O O O O O O O Hf O Hf O Hf O O O O O O Hf O O O Hf Hf Hf Ca O O Ca Ca Mg Ca O O O O Mg Ca Ca O O", "tags": "0011100001111100010101111001100101010111011010111111001101100000000000111122222221121211112122221211111121212222222221211112222111221212111121111111111111111111", "positions_angstrom": [[10.264, 2.8, 5.692], [2.263, 7.018, 7.236], [3.174, 4.324, 17.278], [6.278, 4.39, 11.127], [2.93, 7.372, 16.024], [3.798, 2.827, 8.481], [10.419, 5.594, 7.732], [8.931, 3.667, 6.201], [3.517, 6.931, 6.233], [5.589, 4.945, 14.024], [6.349, 5.682, 10.141], [4.007, 2.552, 10.064], [5.408, 4.605, 12.455], [6.243, 10.004, 11.155], [2.628, 7.058, 8.817], [5.298, 7.05, 8.057], [6.586, 6.3, 8.649], [9.711, 6.334, 14.35], [7.691, 7.498, 8.714], [9.146, 6.708, 11.092], [1.378, 5.684, 7.053], [1.806, 8.274, 15.17], [4.47, 7.157, 15.427], [8.93, 2.415, 10.075], [0.115, 0.333, 11.168], [4.754, 1.205, 6.54], [3.985, 2.627, 6.877], [8.444, 1.811, 12.558], [3.574, 1.616, 15.649], [5.816, 10.239, 8.51], [1.142, 0.468, 6.322], [8.284, 8.193, 15.733], [9.658, 3.0, 8.762], [4.898, 8.456, 14.624], [2.437, 2.69, 6.328], [7.882, 4.208, 11.657], [10.167, 6.987, 8.508], [9.556, 7.186, 15.719], [2.722, 3.108, 10.894], [5.506, 3.181, 10.391], [7.506, 3.908, 5.414], [1.481, 8.487, 10.757], [5.142, 10.172, 10.048], [3.308, 9.922, 7.632], [0.06, 3.472, 11.799], [5.055, 7.336, 6.47], [0.462, 9.672, 10.201], [9.07, 7.445, 9.649], [4.044, 8.954, 10.203], [5.522, 3.719, 15.088], [9.449, 9.001, 9.905], [1.704, 3.199, 12.214], [1.452, 8.335, 6.728], [1.031, 9.946, 8.728], [2.913, 7.796, 10.201], [4.167, 0.966, 10.29], [5.306, 8.948, 6.246], [3.228, 6.835, 11.407], [1.973, 4.56, 13.001], [5.923, 6.235, 5.604], [10.247, 4.506, 8.914], [1.723, 9.815, 7.307], [6.281, 4.722, 6.176], [6.855, 5.044, 7.665], [4.933, 3.802, 6.248], [8.547, 2.899, 7.583], [9.44, 5.187, 6.51], [0.447, 2.175, 8.177], [0.943, 2.064, 6.607], [4.836, 10.209, 7.205], [7.752, 9.537, 16.489], [9.03, 2.963, 11.641], [2.443, 6.187, 18.568], [9.276, 3.13, 19.784], [0.702, 6.478, 23.522], [0.697, 8.919, 23.584], [9.451, 2.531, 23.161], [2.447, 6.527, 21.564], [4.197, 6.476, 23.521], [2.448, 1.279, 21.58], [2.448, 7.773, 23.153], [4.59, 2.952, 16.686], [0.514, 10.406, 19.973], [9.448, 9.252, 21.771], [4.276, 5.871, 14.417], [5.95, 2.531, 23.161], [4.846, 10.423, 19.815], [5.643, 1.805, 19.433], [7.638, 10.156, 20.012], [2.343, 7.835, 19.59], [5.945, 6.531, 21.563], [1.906, 1.865, 13.085], [0.701, 5.114, 22.045], [2.448, 3.997, 21.764], [7.699, 8.919, 23.586], [0.699, 3.676, 23.58], [4.553, 7.548, 19.371], [9.448, 7.775, 23.154], [8.14, 4.93, 19.924], [2.62, 9.442, 18.567], [8.951, 10.071, 17.492], [5.368, 6.656, 16.663], [5.632, 1.44, 17.511], [9.38, 9.398, 19.303], [4.199, 10.366, 22.062], [0.265, 7.811, 19.374], [9.451, 6.527, 21.567], [1.682, 1.226, 14.942], [7.7, 10.367, 22.064], [5.95, 4.002, 21.766], [7.7, 1.234, 23.539], [2.449, 2.529, 23.162], [0.699, 10.366, 22.062], [9.452, 3.997, 21.762], [7.702, 5.113, 22.043], [0.702, 1.232, 23.538], [4.197, 8.918, 23.582], [9.438, 6.221, 19.107], [4.2, 1.232, 23.537], [3.536, 2.307, 18.978], [4.032, 4.752, 19.995], [6.996, 5.679, 14.211], [5.766, 4.19, 17.939], [5.95, 9.256, 21.774], [7.702, 3.676, 23.576], [5.949, 1.283, 21.58], [5.948, 7.774, 23.153], [0.423, 8.058, 15.977], [6.126, 8.828, 19.413], [1.189, 1.087, 17.186], [4.198, 5.113, 22.045], [2.448, 9.252, 21.771], [8.063, 7.751, 19.275], [9.45, 1.278, 21.581], [7.566, 2.261, 19.563], [7.697, 6.479, 23.517], [1.811, 7.572, 13.734], [2.263, 4.081, 19.224], [0.5, 5.035, 19.934], [9.454, 3.71, 17.927], [4.198, 3.674, 23.578], [10.022, 2.347, 16.511], [2.008, 0.852, 18.904], [4.523, 5.76, 18.265], [1.935, 5.148, 15.111], [0.992, 3.189, 15.572], [10.194, 0.884, 15.024], [4.9, 10.282, 16.005], [8.316, 0.188, 10.98], [8.395, 6.015, 12.903], [7.551, 4.655, 16.408], [6.444, 9.197, 17.484], [9.345, 6.243, 17.062], [8.407, 2.843, 15.546], [7.192, 0.045, 15.379], [8.353, 1.279, 14.408], [3.652, 8.64, 12.776], [1.042, 6.375, 12.063], [0.872, 2.557, 19.488], [2.362, 9.775, 14.967]]}, "structure_after_r2SCAN": {"cell_angstrom": [10.5, 10.5, 29.0], "elements": "O Si O Si O O Si Si O Si O Si O O O O Si O O O O Si Si O O O Si O O O O O Si O O O O Si O O O O Si O O Si Si Si O O O Si O O Si O O O O O O Si Si O O O O O Si Si Si Si O Hf O O Hf O O O Hf Hf O O O Hf O Hf O Hf O O Hf O O O O Hf O O O O O Hf Hf O O Hf Hf O O Hf Hf O Hf O O Hf O O O O O O O O Hf O Hf O Hf O O O O O O Hf O O O Hf Hf Hf Ca O O Ca Ca Mg Ca O O O O Mg Ca Ca O O", "tags": "0011100001111100010101111001100101010111011010111111001101100000000000111122222221121211112122221211111121212222222221211112222111221212111121111111111111111111", "positions_angstrom": [[10.264, 2.8, 5.692], [2.263, 7.018, 7.236], [3.518, 4.932, 17.184], [6.386, 4.456, 11.134], [3.624, 7.832, 16.129], [3.798, 2.827, 8.481], [10.419, 5.594, 7.732], [8.931, 3.667, 6.201], [3.517, 6.931, 6.233], [5.968, 5.232, 14.022], [6.367, 5.758, 10.166], [4.073, 2.631, 10.064], [5.631, 4.717, 12.53], [6.2, 9.837, 11.176], [2.628, 7.058, 8.817], [5.298, 7.05, 8.057], [6.586, 6.3, 8.649], [10.097, 6.864, 14.179], [7.691, 7.498, 8.714], [9.208, 6.826, 11.077], [1.378, 5.684, 7.053], [2.415, 8.608, 15.224], [5.109, 7.571, 15.423], [8.999, 2.381, 10.085], [0.116, 0.28, 11.236], [4.754, 1.205, 6.54], [3.985, 2.627, 6.877], [8.526, 1.928, 12.568], [3.914, 2.061, 15.588], [5.816, 10.239, 8.51], [1.142, 0.468, 6.322], [8.83, 8.801, 15.555], [9.658, 3.0, 8.762], [5.526, 8.849, 14.593], [2.437, 2.69, 6.328], [8.0, 4.266, 11.55], [10.167, 6.987, 8.508], [9.992, 7.666, 15.595], [2.803, 3.248, 10.855], [5.555, 3.278, 10.419], [7.506, 3.908, 5.414], [1.428, 8.451, 10.702], [5.142, 10.194, 10.038], [3.308, 9.922, 7.632], [0.147, 3.546, 11.794], [5.055, 7.336, 6.47], [0.438, 9.676, 10.187], [9.082, 7.501, 9.616], [3.988, 9.038, 10.145], [5.808, 4.156, 15.2], [9.407, 9.077, 9.843], [1.808, 3.43, 12.178], [1.452, 8.335, 6.728], [1.031, 9.946, 8.728], [2.897, 7.842, 10.183], [4.303, 1.054, 10.336], [5.306, 8.948, 6.246], [3.339, 6.89, 11.355], [2.058, 4.834, 12.897], [5.923, 6.235, 5.604], [10.247, 4.506, 8.914], [1.723, 9.815, 7.307], [6.281, 4.722, 6.176], [6.855, 5.044, 7.665], [4.933, 3.802, 6.248], [8.547, 2.899, 7.583], [9.44, 5.187, 6.51], [0.447, 2.175, 8.177], [0.943, 2.064, 6.607], [4.836, 10.209, 7.205], [8.154, 10.027, 16.405], [9.132, 3.028, 11.6], [2.773, 6.749, 18.538], [9.708, 3.748, 19.709], [1.05, 7.123, 23.421], [1.045, 9.565, 23.482], [9.799, 3.177, 23.059], [2.795, 7.172, 21.462], [4.545, 7.122, 23.419], [2.796, 1.925, 21.478], [2.796, 8.418, 23.051], [4.797, 3.36, 16.75], [0.872, 10.992, 19.891], [9.796, 9.897, 21.669], [4.792, 6.369, 14.303], [6.298, 3.177, 23.06], [5.156, 11.063, 19.745], [6.097, 2.557, 19.33], [7.969, 10.763, 19.915], [2.674, 8.43, 19.505], [6.293, 7.176, 21.461], [2.106, 2.138, 13.08], [1.049, 5.759, 21.944], [2.796, 4.643, 21.662], [8.047, 9.565, 23.484], [1.047, 4.321, 23.478], [4.9, 8.122, 19.217], [9.796, 8.421, 23.052], [8.488, 5.536, 19.82], [2.954, 10.006, 18.446], [9.314, 10.563, 17.436], [6.0, 6.902, 16.593], [5.973, 1.903, 17.493], [9.723, 9.969, 19.257], [4.547, 11.011, 21.96], [0.613, 8.38, 19.274], [9.799, 7.173, 21.465], [2.019, 1.558, 14.955], [8.048, 11.013, 21.962], [6.298, 4.647, 21.665], [8.048, 1.879, 23.437], [2.797, 3.174, 23.06], [1.047, 11.011, 21.961], [9.8, 4.643, 21.66], [8.05, 5.759, 21.941], [1.05, 1.878, 23.437], [4.545, 9.563, 23.48], [9.757, 6.826, 18.98], [4.548, 1.877, 23.436], [3.834, 2.908, 18.79], [4.373, 5.334, 19.909], [7.381, 5.944, 14.114], [6.03, 4.522, 18.094], [6.298, 9.901, 21.672], [8.05, 4.322, 23.475], [6.297, 1.929, 21.478], [6.296, 8.419, 23.051], [0.988, 8.273, 15.931], [6.43, 9.482, 19.315], [1.538, 1.653, 17.151], [4.546, 5.759, 21.943], [2.796, 9.898, 21.669], [8.413, 8.344, 19.216], [9.798, 1.924, 21.479], [8.027, 2.828, 19.415], [8.045, 7.124, 23.415], [2.513, 7.843, 13.821], [2.586, 4.681, 19.148], [0.811, 5.613, 19.841], [9.841, 4.324, 17.841], [4.546, 4.32, 23.476], [10.45, 2.978, 16.421], [2.386, 1.406, 18.845], [4.837, 6.309, 18.183], [2.52, 5.519, 14.956], [1.463, 3.679, 15.488], [10.523, 1.391, 15.074], [5.292, 10.76, 15.862], [8.34, 0.137, 11.219], [8.759, 6.173, 12.857], [7.832, 5.097, 16.501], [6.826, 9.639, 17.36], [9.605, 6.782, 16.929], [8.838, 3.467, 15.422], [7.542, 0.552, 15.341], [8.704, 1.795, 14.461], [4.616, 8.287, 12.545], [1.219, 6.816, 12.321], [1.225, 3.134, 19.417], [2.77, 10.162, 15.114]]}, "run_times": ["melt and quench of 2 cells with the learned potential PET-MAD, 64 runs (160 atoms): 1,933 to 5,438 s each on 4 vCPUs (AMD EPYC, Intel Xeon).", "r²SCAN relaxation, 127 runs (160 atoms): 93 to 488 s each on 16 vCPUs (AMD EPYC, Intel Xeon).", "HSE06 single point, 4 runs (160 atoms): 426 to 916 s each on 16 vCPUs (AMD EPYC, Intel Xeon)."]}